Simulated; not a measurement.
{"formula": "K2Cd(SeO3)2", "space_group": "R-3m", "property": "point defect", "of": {"defect": "Cd on K's site"}, "method": {"name": "HSE06 supercell at one k-point, with the atoms held where r²SCAN left them after a search in PBEsol, and corrected for its size", "program": "VASP 6.6.1, with our DFT code for the band gap and the permittivities, and pydefect 0.10.1 for the correction"}, "notes": ["Charges from +1 to −3 were calculated, in a supercell of 66 atoms whose images lie 10.7 Å apart. There, at one mean-value k-point, away from Γ, VASP relaxed 22 defect structures with PBEsol, and then, with r²SCAN, the best at each charge that the defect held. A relaxation stops, often at its first step in the second functional, once it is predicted to gain under 4 meV more in the first or 8 meV in the second, and that gain is counted. One that runs out of steps may have up to 50 meV left. The size correction (after Kumagai and Oba) uses a static permittivity of 5.0 to 10.4 by axis.", "Only the nearest neighbours are listed, so longer bonds may be left out.", "The remaining notes are on the crystal's structure and ground state.", "The gap in r²SCAN is typically 20 to 30% too narrow, by our tests."], "caution": "Some of these results are doubtful; see the notes after them.", "values": {"host_band_gap_eV": 5.47, "stable_charges": [1, 0, -1, -3], "transition_levels": [{"charges": "+1/0", "above_valence_band_eV": 3.2, "below_conduction_band_eV": 2.27}, {"charges": "0/-1", "above_valence_band_eV": 3.55, "below_conduction_band_eV": 1.92}, {"charges": "-1/-3", "above_valence_band_eV": 5.04, "below_conduction_band_eV": 0.43}]}, "structure": {"cell": {"a": 5.699, "c": 18.914}, "sites": [["K", "6c", 0, 0, 0.196], ["Cd", "3a", 0, 0, 0], ["Se", "6c", 0, 0, 0.3762], ["O", "18h", 0.1561, 0.8439, 0.5861]], "relaxed_in": "r²SCAN", "starting_structure": "a measured one from the Crystallography Open Database"}, "ground_state": {"method": "r²SCAN", "program": "our DFT code", "energy_above_hull_meV_per_atom": 0, "magnetic_order": "none"}, "notes_on_the_results": {"notes": ["VASP then ran HSE06 on five of the defect's structures and on the perfect cell, with the atoms held. Those are the states that were stable in r²SCAN or might become so, and the hybrid hasn't tested any other charge. The valence-band top is the perfect cell's highest level, moved by r²SCAN's step from its k-point to the true top, and the gap of 5.5 eV is HSE06's by our DFT code.", "As the Fermi level rises through the gap, the defect's charge goes from +1 to 0, then −1, then −3. (+1/0) lies 3.20 eV above the valence-band top and 2.27 eV below the conduction-band bottom. (0/−1) lies 3.55 eV above the valence-band top and 1.92 eV below the conduction-band bottom. (−1/−3) lies 5.04 eV above the valence-band top and 0.43 eV below the conduction-band bottom. It takes more than one electron at once (negative U), and there the charge −2 lies 0.26 eV higher.", "Counting from the valence-band top, the study from r²SCAN's energies, in the same gap, has (+1/0) at 3.13 eV; (0/−1) at 3.53 eV; (−1/−3) at 4.94 eV.", "At a charge of +1, it has 5 O at 2.26 to 3.05 Å, where K had 9 O at 2.80 to 3.05 Å and 1 Se at 3.41 Å (of which 1 Se is now 3.67 Å away and 4 O are now 3.32 to 4.00 Å away), and lies 0.9 Å off the site. At a charge of 0, with one unpaired electron and 61% of the atoms' spin on one Cd, it has 5 O at 2.50 to 2.80 Å and 1 Se at 3.42 Å, where K had 9 O at 2.80 to 3.05 Å and 1 Se at 3.41 Å (of which 4 O are now 3.10 to 3.62 Å away), and lies 0.4 Å off the site. At a charge of −1, it has 9 O at 2.97 to 3.26 Å, 3 K at 3.28 Å and 1 Se at 3.36 Å, where K had 9 O at 2.80 to 3.05 Å, 1 Se at 3.41 Å and 2 K at 3.47 Å. At a charge of −3, it has 5 O at 2.76 to 3.23 Å, 2 Se at 3.14 to 3.40 Å and 2 K at 3.32 to 3.35 Å, where K had 9 O at 2.80 to 3.05 Å, 1 Se at 3.41 Å and 2 K at 3.47 Å (of which 4 O are now 3.37 to 3.71 Å away), and lies 0.3 Å off the site, and 2 O atoms have moved 0.9 to 1.0 Å away from the defect's site.", "At a charge of −3 at least one starting structure didn't settle, or rearranged the whole cell, and is left out.", "In the study in r²SCAN, the last electron at a charge of −3 is bound hardly more deeply, if at all, than one that traps itself in the perfect crystal, which gains 1.00 eV with its self-interaction avoided. So it may belong or pass to the host, and that charge may not be stable. HSE06 often makes so wide a gap too narrow, by a few tenths of an eV or, in the widest, by over 2 eV, so levels may lie further from one edge or both than is given, and one just inside the true gap may be missed."], "on_the_method": {"known_error": "This sort of defect wasn't checked systematically, but donors' levels deeper than 0.1 eV were 0.3 eV from measured ones on average, and anion vacancies' 0.5 eV."}}, "run_times": {"this_property": ["Our DFT code, r²SCAN single point (11 atoms, 4×4×4 k-mesh): 6 s on 4 vCPUs (Intel Xeon).", "Our DFT code, HSE06 single point with band energies (11 atoms, 36 k-points, bands at 3 k-points): 32 s on 16 vCPUs (Intel Xeon).", "Our DFT code, r²SCAN single point with band energies (11 atoms, 100 k-points, bands at 4 k-points): 9 s on 4 vCPUs (Intel Xeon).", "Our DFT code, r²SCAN DFPT Γ-point phonons, permittivity and Born charges with their ground state (11 atoms, 4×4×4 k-mesh, further k-points of its own for the field's response): 27 s on 16 vCPUs (Intel Xeon).", "pydefect, finite-size charge corrections, 26 runs: 2 to 3 s each on 4 vCPUs, summing to 53 s.", "Its runs, timed or not, include those on the perfect crystal, and the semilocal search for the defect's structures."]}}